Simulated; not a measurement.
{"subject": "2H-MoSe₂ with Fe on 4.17% of the Mo sites (6.7×10²⁰ cm⁻³)", "series": ["Dopants on 4.17% of the Mo sites of 2H-MoSe₂ (6.7×10²⁰ cm⁻³)", "Fe on Mo in 2H-MoSe₂"], "host": {"name": "2H-MoSe₂", "space_group": "P6_3/mmc", "conventional_vectors_ang": {"a": [3.305, 0.0, 0.0], "b": [-1.653, 2.863, 0.0], "c": [0.0, 0.0, 13.093]}, "about": "Its lattice was relaxed beforehand in our DFT code, with r²SCAN+rVV10. It's the bulk layered crystal, and not a monolayer. Where the cell has several layers, only one holds a dopant.", "conduction_edge_at": "0.54 of the way from Γ to K", "valence_edge_at": "Γ"}, "cell": {"about": "One neutral dopant in a periodic cell with the undoped lattice, so the dopants form an ordered array, all of them substitutional, with no pairs, clusters or compensating defects. It doesn't show whether so much can be dissolved, or how much of it would be active in a real sample. In particular, one neutral dopant can't form a negative DX centre by taking another's electron.", "formula": "Mo23Se48Fe", "nearest_dopants_apart_ang": 11.4, "vectors_ang": [[9.916, -5.725, 0.0], [0.0, -11.45, 0.0], [0.0, 0.0, -13.093]]}, "structure": {"method": "r²SCAN+rVV10 in VASP 6.6.1 (our patched build), on a k-mesh of 3×3×3, through Γ, with our own optimiser. PBEsol first relaxed 6 starts with no symmetry in a cell of 72 atoms: the dopant on its site, with its neighbours moved out or in, with a bond broken in either of two ways, and shaken. r²SCAN+rVV10 then relaxed the lowest few there, each with the symmetry that it nearly had, and the best once more with no symmetry and a bond stretched. A form with less symmetry is taken only if it's lower by about 0.03 eV. In r²SCAN+rVV10, a dopant whose valence differs from the replaced atom's began with a moment, and unless one is given lost it, or was lower without it. A hybrid's own relaxation, which wasn't run, might trap a carrier that this leaves free.", "known_error": "The search can miss a lower form for a dopant with two or more spare electrons. ", "site": "Mo site, beside 6 Se", "point_group": "mm2", "keeps_the_site's_symmetry": false, "dopant's_move_ang": 0.12, "bonds_ang": ["Se 2.412", "Se 2.412", "Se 2.412", "Se 2.412", "Se 2.444", "Se 2.444"], "moment_bohr_magnetons": 2.0, "the_replaced_atom's_bonds_ang": ["Se 2.530", "Se 2.530", "Se 2.530", "Se 2.530", "Se 2.530", "Se 2.530"], "atoms_near_the_dopant_ang": ["Fe 0.000 0.000 0.000", "Se 1.627 -0.797 1.591", "Se 1.627 -0.797 -1.592", "Se -1.627 -0.797 1.591", "Se -1.627 -0.797 -1.592", "Se 0.000 1.889 1.550", "Se 0.000 1.889 -1.550", "Mo 1.681 -2.747 0.000", "Mo -1.681 -2.747 0.000", "Mo 3.366 0.158 0.000", "Mo -3.366 0.159 0.000", "Mo 1.698 2.996 0.000", "Mo -1.698 2.996 0.000", "Se 0.000 -3.684 1.652", "Se 0.000 -3.684 -1.652"], "other_forms": [{"energy_over_it_eV": 0.08, "site": "Mo site, beside 6 Se", "point_group": "-6m2", "keeps_the_site's_symmetry": true, "dopant's_move_ang": 0.0, "bonds_ang": ["Se 2.424", "Se 2.424", "Se 2.424", "Se 2.424", "Se 2.424", "Se 2.424"], "moment_bohr_magnetons": 2.0}, {"energy_over_it_eV": 0.14, "site": "Mo site, beside 6 Se", "point_group": "-6m2", "keeps_the_site's_symmetry": true, "dopant's_move_ang": 0.0, "bonds_ang": ["Se 2.542", "Se 2.542", "Se 2.542", "Se 2.542", "Se 2.542", "Se 2.542"], "moment_bohr_magnetons": 2.0}], "notes": ["Another site or form lies close, and the other methods might prefer it."]}, "lattice_strain": {"method": "r²SCAN+rVV10 in VASP 6.6.1 (our patched build): the doped cell's stress, less the undoped cell's and corrected for the plane waves' cutoff and the forces left on its atoms, over the host's stiffness. This is the strain that would free the cell, to first order, averaged over the dopant's orientations. It includes the free carriers' own effect. The bands below are at the undoped lattice, and the gap's further change is the undoped host's under this strain, in r²SCAN+rVV10.", "known_error": "Against measured lattices, for 17 dopants in Si, Ge, diamond, GaAs, GaSb and two oxides, the median error in the strain over the dopants' density was 0.25 Å³, or 9%, with every sign right, which passed our check. In those oxides, Nb's in SrTiO₃ was 1% too large, and Sn's in In₂O₃ 37% too small. It has no layered host.", "mean_linear_strain_percent": -0.037, "by_axis_percent": {"across c": 0.04, "along c": -0.19}, "linear_strain_over_the_dopants'_density_ang3": -0.55, "gap's_further_change_eV": -0.01}, "bands": {"method": "Each method is a self-consistent run in VASP 6.6.1 (our patched build) on the structure above, with a Gaussian smearing of 0.08 eV and no spin–orbit coupling. Our own script unfolds its orbitals by projecting them on the host's Bloch states. A doped cell's band edge is where most of the weight of the host's edge state has gone, so the dopant's own states may lie in the gap beyond it. Where the dopant splits degenerate states, an edge or valley is the mean of those that fold onto one k-point of the cell. Changes are from the same cell with no dopant, and an edge's own shift is against the mean potential at the cores of the host's atoms beyond the dopant's neighbours. A share on an atom is that of the weight within all the atoms' spheres. Carriers count as free where over half of their orbital (or 35%, if that gives a whole number of them) lies on the host's few states nearest the edge, or nearly all on its nearest dozen, and the edge itself holds some. Two filled orbitals that share one such state evenly count as one. The plane waves reach 430 eV, with the PAW files Fe_pv, Mo_sv and Se_GW. Levels are from the doped cell's valence edge, and their ranges are over the k-points that were run. The dopant's own are the states with over a quarter of their weight on it, within the energies that were looked at.", "known_error": "Which of a dopant's carriers are bound, and its own levels, weren't checked against measurements, and one dopant in a cell can't be a mixture of charge states. Mo on 6.25% of In₂O₃'s In sites has no free electrons here in HSE06, though measured Mo-doped films have 2 to 5×10²⁰ cm⁻³. In our tests on F in ZnO and Al in Si, a cutoff of 620 eV with finer grids moved the meta-GGAs' change of gap, Fermi level and mass by at most 1%. For Al in 54 atoms of Si, a finer k-mesh moved HSE06's by 3%, 1% and under 1%. The array's shape matters. For 147 dopants in two shapes of cell, scaled to one concentration, r²SCAN's change of gap differed by a median of 0.012 eV (28% of it), and for one in ten by over 0.04 eV, or more than its own size. ", "r²SCAN, a meta-GGA": {"k_mesh": "3×3×3, through Γ", "spin": "It was started with a moment, and the array's moments are all parallel. An edge's level is the two spins' mean.", "outcome": "It gives no free carriers.", "moment_bohr_magnetons": {"cell": 2.0, "in_the_dopant's_sphere": 1.87, "in_its_neighbours'": -0.19}, "undoped_gap_eV": 0.998, "gap_change_eV": -0.037, "conduction_edge": {"shift_eV": -0.006, "weight_kept_percent": 77, "on_the_dopant_percent": 11.0, "split_in_the_majority_spin_between": [{"shift_eV": -0.022, "weight_percent": 40}, {"shift_eV": 0.029, "weight_percent": 15}, {"shift_eV": 0.095, "weight_percent": 19}, {"shift_eV": 0.199, "weight_percent": 13}], "minority_spin_over_majority_eV": -0.059}, "valence_edge": {"shift_eV": 0.031, "weight_kept_percent": 62, "on_the_dopant_percent": 6.7, "split_in_the_majority_spin_between": [{"shift_eV": -0.292, "weight_percent": 31}, {"shift_eV": 0.069, "weight_percent": 62}], "minority_spin_over_majority_eV": -0.076}, "gap_between_the_cell's_filled_and_empty_bands_at_the_k_points_run_eV": 0.263, "next_valleys": [{"band": "conduction", "at": "0.25 of the way from K to H", "from_the_edge_when_undoped_eV": 0.179, "change_eV": -0.021}, {"band": "valence", "at": "K", "from_the_edge_when_undoped_eV": 0.322, "change_eV": 0.084}], "impurity_bands_in_the_gap": [{"spin": "majority", "mean_eV": 0.1, "range_eV": [0.08, 0.13], "filled_percent": 100, "on_the_dopant_percent": 10, "on_its_neighbours_percent": 12, "can_hold_electrons": 1}, {"spin": "majority", "mean_eV": 0.63, "range_eV": [0.39, 0.85], "filled_percent": 0, "on_the_dopant_percent": 29, "on_its_neighbours_percent": 34, "can_hold_electrons": 3}, {"spin": "minority", "mean_eV": 0.79, "range_eV": [0.63, 0.87], "filled_percent": 0, "on_the_dopant_percent": 42, "on_its_neighbours_percent": 6, "can_hold_electrons": 1}], "dopant's_own_levels": [{"shell": "d", "lies": "in the gap", "spin": "majority", "mean_eV": 0.71, "range_eV": [0.57, 0.85], "filled_percent": 0, "on_the_dopant_percent": 37}, {"shell": "d", "lies": "in the gap", "spin": "minority", "mean_eV": 0.96, "range_eV": [0.63, 1.1], "filled_percent": 0, "on_the_dopant_percent": 44}, {"shell": "d", "lies": "in the conduction band", "spin": "minority", "mean_eV": 1.54, "range_eV": [1.4, 1.66], "filled_percent": 0, "on_the_dopant_percent": 49}], "energies_looked_at_eV": [-1.2, 1.9], "notes": ["The cell's own gap is narrower than that between these edges, since other states lie between them."]}, "TASK, a meta-GGA made for band gaps": {"k_mesh": "3×3×3, through Γ", "spin": "It was started with a moment, and the array's moments are all parallel. An edge's level is the two spins' mean.", "outcome": "It gives no free carriers.", "moment_bohr_magnetons": {"cell": 2.0, "in_the_dopant's_sphere": 2.39, "in_its_neighbours'": -0.38}, "undoped_gap_eV": 1.223, "gap_change_eV": -0.062, "conduction_edge": {"shift_eV": -0.01, "weight_kept_percent": 61, "on_the_dopant_percent": 7.8, "split_in_the_majority_spin_between": [{"shift_eV": -0.026, "weight_percent": 36}, {"shift_eV": 0.051, "weight_percent": 39}, {"shift_eV": 0.175, "weight_percent": 14}], "minority_spin_over_majority_eV": -0.049}, "valence_edge": {"shift_eV": 0.052, "weight_kept_percent": 58, "on_the_dopant_percent": 6.0, "split_in_the_majority_spin_between": [{"shift_eV": -0.301, "weight_percent": 34}, {"shift_eV": 0.091, "weight_percent": 58}], "minority_spin_over_majority_eV": -0.077}, "gap_between_the_cell's_filled_and_empty_bands_at_the_k_points_run_eV": 0.298, "next_valleys": [{"band": "conduction", "at": "0.25 of the way from K to H", "from_the_edge_when_undoped_eV": 0.033, "change_eV": -0.012}, {"band": "valence", "at": "K", "from_the_edge_when_undoped_eV": 0.329, "change_eV": 0.103}], "impurity_bands_in_the_gap": [{"spin": "majority", "mean_eV": 0.09, "range_eV": [0.07, 0.12], "filled_percent": 100, "on_the_dopant_percent": 7, "on_its_neighbours_percent": 12, "can_hold_electrons": 1}, {"spin": "majority", "mean_eV": 0.5, "range_eV": [0.42, 0.57], "filled_percent": 0, "on_the_dopant_percent": 23, "on_its_neighbours_percent": 40, "can_hold_electrons": 3}, {"spin": "minority", "mean_eV": 0.96, "range_eV": [0.8, 1.04], "filled_percent": 0, "on_the_dopant_percent": 48, "on_its_neighbours_percent": 6, "can_hold_electrons": 1}], "dopant's_own_levels": [{"shell": "d", "lies": "in the gap", "spin": "majority", "mean_eV": 0.5, "range_eV": [0.44, 0.57], "filled_percent": 0, "on_the_dopant_percent": 30}, {"shell": "d", "lies": "in the gap", "spin": "minority", "mean_eV": 1.14, "range_eV": [0.8, 1.34], "filled_percent": 0, "on_the_dopant_percent": 48}, {"shell": "d", "lies": "in the conduction band", "spin": "minority", "mean_eV": 1.81, "range_eV": [1.67, 1.92], "filled_percent": 0, "on_the_dopant_percent": 53}], "energies_looked_at_eV": [-1.1, 2.1], "notes": ["The cell's own gap is narrower than that between these edges, since other states lie between them."]}, "LAK, a meta-GGA made for gaps and bonding": {"k_mesh": "3×3×3, through Γ", "spin": "It was started with a moment, and the array's moments are all parallel. An edge's level is the two spins' mean.", "outcome": "It gives no free carriers.", "moment_bohr_magnetons": {"cell": 2.0, "in_the_dopant's_sphere": 2.14, "in_its_neighbours'": -0.26}, "undoped_gap_eV": 1.063, "gap_change_eV": -0.017, "conduction_edge": {"shift_eV": 0.007, "weight_kept_percent": 82, "on_the_dopant_percent": 8.0, "split_in_the_minority_spin_between": [{"shift_eV": -0.062, "weight_percent": 28}, {"shift_eV": 0.003, "weight_percent": 54}], "minority_spin_over_majority_eV": -0.053}, "valence_edge": {"shift_eV": 0.024, "weight_kept_percent": 67, "on_the_dopant_percent": 6.1, "split_in_the_majority_spin_between": [{"shift_eV": -0.332, "weight_percent": 25}, {"shift_eV": 0.044, "weight_percent": 67}], "minority_spin_over_majority_eV": -0.04}, "gap_between_the_cell's_filled_and_empty_bands_at_the_k_points_run_eV": 0.382, "next_valleys": [{"band": "conduction", "at": "0.25 of the way from K to H", "from_the_edge_when_undoped_eV": 0.172, "change_eV": -0.032}, {"band": "valence", "at": "K", "from_the_edge_when_undoped_eV": 0.313, "change_eV": 0.078}], "impurity_bands_in_the_gap": [{"spin": "majority", "mean_eV": 0.64, "range_eV": [0.46, 0.81], "filled_percent": 0, "on_the_dopant_percent": 26, "on_its_neighbours_percent": 36, "can_hold_electrons": 3}, {"spin": "minority", "mean_eV": 0.9, "range_eV": [0.75, 0.98], "filled_percent": 0, "on_the_dopant_percent": 44, "on_its_neighbours_percent": 6, "can_hold_electrons": 1}], "dopant's_own_levels": [{"shell": "d", "lies": "in the gap", "spin": "majority", "mean_eV": 0.69, "range_eV": [0.58, 0.81], "filled_percent": 0, "on_the_dopant_percent": 34}, {"shell": "d", "lies": "in the conduction band", "spin": "minority", "mean_eV": 1.23, "range_eV": [0.75, 1.91], "filled_percent": 0, "on_the_dopant_percent": 44}], "energies_looked_at_eV": [-1.2, 2.0], "notes": ["The cell's own gap is narrower than that between these edges, since other states lie between them."]}, "no_result": {"HSE06": "It wasn't run in this cell."}, "agreement": "The methods agree on the number of free carriers. At the undoped lattice the gap narrows in r²SCAN, TASK and LAK."}, "run_times": ["PBEsol relaxation of a doped cell in VASP, 6 runs (72 atoms): 947 to 2,249 s each on 16 vCPUs (AMD EPYC, Intel Xeon).", "r²SCAN+rVV10 relaxation of a doped cell in VASP, 4 runs (72 atoms): 1,968 to 7,403 s each on 32 vCPUs (AMD EPYC).", "r²SCAN bands of the doped cell in VASP (72 atoms): 2,365 s on 32 vCPUs (Intel Xeon).", "r²SCAN bands of the undoped cell in VASP (72 atoms): 1,187 s on 32 vCPUs (Intel Xeon).", "TASK bands of the doped cell in VASP (72 atoms): 3,189 s on 32 vCPUs (AMD EPYC).", "TASK bands of the undoped cell in VASP (72 atoms): 847 s on 32 vCPUs (AMD EPYC).", "LAK bands of the doped cell in VASP (72 atoms): 1,633 s on 32 vCPUs (AMD EPYC).", "LAK bands of the undoped cell in VASP (72 atoms): 827 s on 32 vCPUs (Intel Xeon).", "r²SCAN+rVV10 stress of the doped cell in VASP (72 atoms): 3,710 s on 32 vCPUs (AMD EPYC).", "r²SCAN+rVV10 stress of the undoped cell in VASP (72 atoms): 1,005 s on 32 vCPUs (AMD EPYC)."]}